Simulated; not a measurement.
{"formula": "CrHfSe4", "space_group": "C2/m", "property": "band gap", "method": {"name": "HSE06, without phonons or spin–orbit coupling", "program": "dft", "known_error": "In our tests HSE06 left no gap in two magnets that are measured to have one of about 1 eV or more."}, "notes": ["The calculation keeps the crystal's symmetry, so it could miss a gap that needs orbitals or charges to order, or atoms to pair.", "The remaining notes are on the crystal's structure and ground state.", "Without a U, r²SCAN+rVV10 can turn an insulating sulfide or selenide with moments into a metal, as r²SCAN did GaV₄S₈ in our tests, though most such metals had no gap in HSE06 either.", "r²SCAN+rVV10 can give a metal moments that are too large, or that the real one lacks, and can choose the wrong order."], "structure": {"cell": {"a": 12.566, "b": 3.647, "c": 6.153, "beta": 98.97}, "sites": [["Cr", "2a", 0, 0, 0], ["Hf", "2d", 0, 0.5, 0.5], ["Se", "4i", 0.127, 0, 0.3638], ["Se", "4i", 0.379, 0, 0.1105]], "relaxed_in": "r²SCAN+rVV10", "starting_structure": "a calculated one from the Alexandria database"}, "values": {"band_gap_eV": 0.0}, "ground_state": {"method": "r²SCAN+rVV10", "program": "dft", "energy_above_hull_meV_per_atom": 71, "band_gap_eV": 0.0, "band_gap_with_spin_orbit_eV": 0.0, "magnetic_order": "ferromagnetic"}, "notes_on_the_results": {"notes": ["Neither spin has a gap at the Fermi level in HSE06."]}, "run_times": {"this_property": ["HSE06 single point with band energies, 2 runs (6 atoms, 120 k-points, bands at 5 k-points, spin-polarised): 46 to 48 s each on 16 vCPUs (AMD EPYC).", "PBEsol+U single point, 6 runs (6 atoms, 16 k-points, spin-polarised): 4 to 10 s each on 4 vCPUs, summing to 39 s.", "PBEsol+U search for the lowest filling of the orbitals (6 atoms, 16 k-points, spin-polarised, light settings): 5 s on 4 vCPUs (Intel Xeon).", "Together these used 28 vCPU-minutes."]}}